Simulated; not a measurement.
{"formula": "KIO3", "space_group": "R3m", "property": "effective masses", "method": {"name": "r²SCAN without spin–orbit coupling or phonons, as the bare bands' conductivity masses, averaged over each edge's carriers at 300 K", "program": "The DFT code and BoltzTraP2 26.3.1", "known_error": "In our tests against HSE06 with spin–orbit coupling, r²SCAN's mean masses were 8% off for the electrons of 12 semiconductors and 13% off for the holes of nine, which were mostly too light."}, "notes": ["A carrier's mass is the harmonic mean over directions.", "The distance to the next band is the least at one k-point, among the states within 0.1 eV of the edge.", "Spin–orbit coupling on its heavy atoms can change the masses markedly.", "Coordinates of k are in the reciprocal axes of the conventional cell.", "The remaining notes are on the crystal's structure and ground state.", "The gap in r²SCAN is typically 20 to 30% too narrow, by our tests.", "With spin–orbit coupling a gap in r²SCAN is usually too narrow, so it needn't be nearer the real one than the gap without."], "values": {"electron_mass_mₑ": 0.51, "electron_masses_by_direction_mₑ": {"in the ab plane": 0.51, "along c": 0.52}, "electron_density_of_states_mass_mₑ": 0.89, "effective_density_of_conduction_states_at_300_K_per_cm3": 2.1e+19, "conduction_bottom_at": "zone-boundary point k = (0, 0, 1.5)", "distance_to_the_next_conduction_band_eV": 0.0, "hole_mass_mₑ": 0.8, "hole_masses_by_direction_mₑ": {"in the ab plane": 0.9, "along c": 0.65}, "hole_density_of_states_mass_mₑ": 0.77, "effective_density_of_valence_states_at_300_K_per_cm3": 1.7e+19, "valence_top_at": "zone-boundary point k = (0, 0, 1.5)", "distance_to_the_next_valence_band_eV": 0.85}, "structure": {"cell": {"a": 6.24, "c": 7.95}, "sites": [["K", "3a", 0, 0, 0], ["I", "3a", 0, 0, 0.5043], ["O", "9b", 0.1484, 0.8516, 0.3963]], "relaxed_in": "r²SCAN", "starting_structure": "a calculated one from the Materials Project"}, "ground_state": {"method": "r²SCAN", "program": "dft", "energy_above_hull_meV_per_atom": 8, "magnetic_order": "none"}, "notes_on_the_results": {"notes": ["Two bands meet at the conduction bottom, to within 5 meV.", "The remaining notes are on the crystal's structure and ground state.", "The crystal lies 8 meV per atom above another structure of this formula, one from the Materials Project in space group P1."]}, "run_times": {"this_property": ["r²SCAN single point with band energies, 6 runs (5 atoms, 108 k-points): from 8 s (bands at 49 k-points) to 10 s (bands at 320 k-points) on 4 vCPUs (AMD EPYC), summing to 57 s.", "BoltzTraP2, band interpolation and Boltzmann transport (5 atoms, 3 bands, 386 irreducible k-points): 34 s on 4 vCPUs (AMD EPYC).", "Together these used 6.1 vCPU-minutes."]}}